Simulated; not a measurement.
{"formula": "C12H8N2O9P2VZn2", "space_group": "P-1", "property": "band gap", "method": {"name": "HSE06, without phonons or spin–orbit coupling", "program": "dft", "known_error": "In our tests on seven magnetic oxides of Ti or V, HSE06's gap was 0.9 to 2.2 eV wider than the measured one."}, "notes": ["Excitations within a partly filled d shell can absorb light far below this gap.", "The remaining notes are on the crystal's structure and ground state.", "r²SCAN+rVV10 can choose the wrong magnetic order, or give one to a crystal that really has none."], "caution": "The crystal's structure or ground state is in some doubt; see the notes after the results.", "structure": {"cell": {"a": 7.882, "b": 9.039, "c": 11.683, "alpha": 82.07, "beta": 72.02, "gamma": 75.22}, "sites": [["N", "2i", 0.0786, 0.2731, 0.3408], ["N", "2i", 0.1328, 0.4566, 0.7087], ["H", "2i", 0.0295, 0.099, 0.6682], ["H", "2i", 0.1928, 0.2775, 0.8293], ["H", "2i", 0.2392, 0.6808, 0.2598], ["H", "2i", 0.2801, 0.9783, 0.4966], ["H", "2i", 0.2994, 0.0935, 0.2869], ["H", "2i", 0.4424, 0.4395, 0.3067], ["H", "2i", 0.4573, 0.1321, 0.6789], ["H", "2i", 0.4706, 0.7644, 0.5386], ["Zn", "2i", 0.0651, 0.3809, 0.1761], ["Zn", "2i", 0.4773, 0.2469, 0.9663], ["V", "2i", 0.2221, 0.8647, 0.8462], ["C", "2i", 0.0439, 0.1487, 0.5766], ["C", "2i", 0.0542, 0.6562, 0.5663], ["C", "2i", 0.079, 0.7151, 0.4454], ["C", "2i", 0.1696, 0.5136, 0.5932], ["C", "2i", 0.1816, 0.081, 0.4812], ["C", "2i", 0.1943, 0.1455, 0.364], ["C", "2i", 0.2223, 0.6337, 0.3521], ["C", "2i", 0.232, 0.3224, 0.7363], ["C", "2i", 0.3103, 0.4362, 0.4993], ["C", "2i", 0.3338, 0.4998, 0.3782], ["C", "2i", 0.38, 0.2404, 0.6503], ["C", "2i", 0.4194, 0.2972, 0.5319], ["P", "2i", 0.2159, 0.0392, 0.0739], ["P", "2i", 0.2771, 0.5759, 0.9475], ["O", "2i", 0.0245, 0.0328, 0.1571], ["O", "2i", 0.1375, 0.6672, 0.8769], ["O", "2i", 0.1829, 0.5388, 0.0778], ["O", "2i", 0.2286, 0.0202, 0.9424], ["O", "2i", 0.2511, 0.201, 0.0771], ["O", "2i", 0.3451, 0.8861, 0.7111], ["O", "2i", 0.3576, 0.9187, 0.1212], ["O", "2i", 0.3779, 0.7096, 0.9353], ["O", "2i", 0.4052, 0.4389, 0.8816]], "relaxed_in": "r²SCAN+rVV10", "starting_structure": "a measured one from the Crystallography Open Database"}, "values": {"band_gap_eV": 3.28, "gap_type": "direct", "valence_top_at": "Γ", "conduction_bottom_at": "Γ", "least_direct_gap_eV": 3.28, "sizes_of_the_largest_moments_within_atomic_spheres_μB": {"V": 0.7}}, "ground_state": {"method": "r²SCAN+rVV10", "program": "dft", "energy_above_hull_meV_per_atom": 142, "band_gap_eV": 1.36, "magnetic_order": "ferromagnetic", "kind_of_order_is_decided_in_this_method": false}, "notes_on_the_results": {"notes": ["Both edges belong to the majority spin.", "The remaining notes are on the crystal's structure and ground state.", "The magnetic order is undecided, since the lowest states are too close to rank with confidence."]}, "run_times": {"this_property": ["HSE06 single point with band energies (72 atoms, 12 k-points, bands at 6 k-points, spin-polarised): 81 s on 32 vCPUs (AMD EPYC)."]}}